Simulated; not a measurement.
{"formula": "GdCd", "space_group": "Pm-3m", "property": "plasma frequency and Fermi velocity", "method": {"name": "r²SCAN", "program": "The DFT code and BoltzTraP2 26.3.1", "known_error": "In our tests on 28 metals, its plasma frequencies missed the measured ones by 13% in the median and were mostly too high, most of all in the magnets Fe and FeSn, at 1.7 and 2.6 times the measured."}, "notes": ["BoltzTraP2 interpolated the bands from 146 irreducible k-points. The sums over the Fermi surface are at 300 K, without spin–orbit coupling. The plasma frequency is Drude's, unscreened. All electrons are taken to have one mean free path λ, which isn't calculated. Correlations that make electrons heavier are left out.", "These are the figures of the magnetic order that is given, and can change much with that order.", "The remaining notes are on the crystal's structure and ground state.", "r²SCAN can choose the wrong magnetic order in a metal."], "values": {"plasma_frequency_eV": 4.11, "rms_fermi_velocity_1e5_m_per_s": 5.56, "resistivity_times_mean_free_path_1e-16_ohm_m2": 17.5, "spin_polarisation_of_current_percent": -47}, "structure": {"cell": {"a": 3.758}, "sites": [["Gd", "1a", 0, 0, 0], ["Cd", "1b", 0.5, 0.5, 0.5]], "relaxed_in": "r²SCAN", "starting_structure": "a calculated one from the Materials Project"}, "ground_state": {"method": "r²SCAN", "program": "dft", "energy_above_hull_meV_per_atom": 0, "magnetic_order": "ferromagnetic"}, "notes_on_the_results": {"notes": ["The mean plasma frequency is 2.12 eV for the majority spin and 3.52 eV for the minority spin, which add in squares. In these sums the two spins have 0.27 and 0.28 states per eV and atom, with root-mean-square velocities of 4.09 and 6.67 × 10⁵ m/s. With one relaxation time, the current's spin polarisation is 47%, in favour of the minority spin."]}, "run_times": {"this_property": ["r²SCAN single point with band energies, 3 runs (2 atoms, 6,912 k-points, spin-polarised): from 14 s (bands at 320 k-points) to 17 s (bands at 146 k-points) on 4 vCPUs (AMD EPYC), summing to 46 s.", "BoltzTraP2, band interpolation and Boltzmann transport, 2 runs (2 atoms, 6 bands): 11 s (60 irreducible k-points) and 12 s (146 irreducible k-points) on 4 vCPUs (AMD EPYC).", "Together these used 4.6 vCPU-minutes."]}}